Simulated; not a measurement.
{"material": "amorphous C₅₃Si₄₇ at 2.406 g/cm³", "nominal_atomic_percent": {"C": 53.0, "Si": 47.0}, "how_its_cells_were_made": "Learned potentials (NEPs) cooled 6 melts of about 100 atoms (starting temperature 3300 to 3900 K) at 7.1 to 34 K/ps, at the stated density. Of several coolings of each, the amorphous one of lowest energy was annealed by the learned potential PET-MAD. The amorphous ones were 6 from the NEP fitted to PBEsol. VASP, in r²SCAN+rVV10 without spin, then relaxed each glass's atoms at 0 K. Springs hindered gas molecules from forming while it was hot. The density is an input. So fast a quench leaves far more dangling bonds than a real film has, and the composition may really crystallise or unmix.", "cell": "Number 1 of 6. One cell's values scatter about the glass's.", "atoms_in_the_cell": {"C": 53, "Si": 47}, "structure": {"method": "A learned potential's quench, last relaxed in r²SCAN+rVV10 by our DFT code.", "cubic_cell_side_angstrom": 11.053, "positions_angstrom": {"C": [[2.84, 4.55, 1.8], [6.49, 6.34, 10.93], [3.04, 6.14, 4.56], [7.42, 9.72, 5.47], [10.35, 10.06, 9.1], [0.56, 4.89, 9.95], [2.57, 10.35, 9.69], [9.58, 6.03, 5.39], [3.06, 7.74, 7.3], [6.83, 4.28, 8.95], [1.21, 5.27, 6.73], [9.08, 0.5, 3.34], [7.15, 5.31, 6.22], [2.69, 3.1, 4.26], [7.16, 6.37, 3.1], [1.32, 6.96, 1.08], [0.82, 7.78, 9.4], [3.61, 2.76, 5.0], [4.26, 1.73, 8.69], [3.57, 6.24, 10.08], [6.1, 1.61, 3.46], [5.47, 9.31, 10.65], [1.03, 7.67, 2.05], [4.39, 10.95, 4.75], [4.54, 7.25, 2.03], [6.46, 3.95, 1.1], [3.01, 4.17, 0.49], [9.77, 3.71, 7.6], [10.6, 2.18, 1.66], [1.97, 10.71, 7.01], [3.87, 4.68, 10.38], [8.19, 3.59, 3.53], [9.86, 9.06, 3.94], [4.22, 4.74, 7.39], [10.86, 8.33, 6.87], [7.36, 10.73, 8.38], [7.7, 1.68, 6.06], [0.92, 2.07, 1.9], [0.12, 4.35, 3.55], [0.33, 10.3, 1.13], [7.9, 8.36, 5.88], [6.01, 7.34, 8.17], [8.34, 10.85, 0.33], [1.76, 2.72, 8.81], [9.05, 6.41, 8.84], [4.93, 10.11, 7.51], [10.03, 0.3, 6.33], [6.26, 2.11, 6.53], [1.21, 10.6, 3.78], [6.53, 9.59, 2.61], [9.19, 5.12, 1.02], [3.62, 11.0, 1.65], [5.28, 7.97, 5.11]], "Si": [[10.44, 10.87, 4.47], [3.43, 7.81, 5.37], [6.88, 9.91, 0.79], [3.16, 9.58, 7.92], [4.21, 6.56, 8.26], [7.18, 6.26, 9.21], [7.96, 5.32, 4.45], [0.3, 9.2, 2.74], [8.13, 9.9, 3.68], [5.49, 9.74, 5.7], [1.27, 7.3, 7.5], [8.75, 11.01, 9.59], [5.06, 11.02, 2.94], [0.11, 10.21, 7.32], [4.94, 7.32, 0.23], [2.59, 0.97, 8.53], [6.54, 7.16, 6.33], [9.65, 7.91, 5.45], [9.74, 0.41, 1.46], [0.78, 9.66, 10.24], [3.65, 3.46, 8.75], [5.88, 7.76, 3.22], [6.62, 3.13, 2.57], [8.13, 10.96, 6.63], [8.92, 5.39, 7.06], [5.64, 0.83, 7.93], [7.97, 1.81, 4.14], [7.41, 5.58, 1.38], [0.12, 5.22, 5.07], [8.58, 3.26, 9.21], [1.56, 3.44, 10.53], [9.75, 3.91, 2.38], [5.82, 4.53, 10.61], [6.05, 9.24, 8.73], [3.89, 10.36, 11.05], [0.55, 4.1, 8.14], [10.16, 8.03, 8.67], [9.37, 2.1, 6.78], [2.57, 10.26, 5.13], [5.1, 1.65, 5.07], [6.07, 4.06, 7.2], [2.96, 5.02, 5.99], [1.74, 0.29, 2.03], [1.58, 3.58, 2.85], [9.76, 5.12, 10.33], [1.61, 6.46, 10.38], [3.52, 6.04, 2.79]]}}, "density": {"method": "It's an input.", "g_per_cm3": 2.41}, "pressure": {"method": "The static pressure at that density, in r²SCAN+rVV10 by our DFT code.", "known_error": "It was within 1.5 GPa of VASP's in 19 films. It depends on the quench, and isn't a prediction of a deposited film's stress.", "caution": "Some of these results are doubtful; see the notes after them.", "gpa": -12.6, "notes_on_the_results": {"caution": ["At this density the quenched network is strongly stretched, so the values below aren't those of a film that is free of stress."]}}, "thermal_conductivity": {"method": "Calculated by the harmonic theory of Allen and Feldman, in r²SCAN+rVV10 without spin, by our plane-wave PAW DFT code. That relaxed the cell's atoms again at its volume, to 0.003 eV/Å, and found its force constants by perturbation theory, at 500 eV and the k-point (¼, ¼, ¼). They were interpolated to 4×4×4 wavevectors. The long-ranged forces of the Born charges are left out in this cell, where the filled and empty levels at that k-point, which may be a defect's, lie within 0.5 eV, and the levels there are smeared by 0.05 eV. A mode's diffusivity sums its couplings to the others by the heat flux, and we gave that sum's delta function a Gaussian's standard deviation of 1.6 meV, which is four spacings of the lower half of the modes. The modes have Bose–Einstein statistics, and the structure is frozen at every temperature. Anharmonicity, the long free paths of sound waves, any electrons' heat and a film's interfaces are left out.", "known_error": "It failed its check, and can read far too low. For 17 films of silicon nitride, silicon and carbon at room temperature, it gave a median 0.7 of the measured value, and 0.4 to 1.0 for eight in ten. It told them apart no better than one constant does. Hydrogenated silicon came out at a third of the measured value, and a bulk diamond-like carbon at under a tenth. Three carbon films read 0.8 to 1.5 at room temperature, and 0.4 to 0.9 at 100 K.", "cautions": ["Some of these results are doubtful; see the notes after them."], "at_300_k_w_per_m_k": 1.11, "along_x_y_and_z_at_300_k_w_per_m_k": [1.21, 0.92, 1.2], "by_temperature_w_per_m_k": {"100 K": 0.442, "150 K": 0.71, "200 K": 0.897, "250 K": 1.02, "300 K": 1.11, "400 K": 1.21, "500 K": 1.27, "600 K": 1.3}, "notes_on_the_results": {"cautions": ["In this cell, halving or doubling the Gaussian changes the value at 100 K by 17%."]}}, "notes_on_the_results": {"remarks": ["The cells that count have small voids, as 2% of their volume lies over 2.5 Å from any atom."]}, "run_times": ["r²SCAN+rVV10 relaxation, perturbation theory and Allen–Feldman sums in our DFT code (100 atoms): 594 s on 16 vCPUs (AMD EPYC)."]}